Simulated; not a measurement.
{"formula": "Ti2Rh3In2", "space_group": "R-3m", "property": "Bader charges", "method": {"name": "r²SCAN, with Bader's analysis of the density", "program": "our DFT code", "known_error": "In our tests on over 100 crystals, our DFT code's and VASP's mean charges of an element differed by 0.01 e in the median, and by about 0.3 e at most, in perchlorates, where our DFT code's match a calculation with all the electrons."}, "notes": ["Sites are numbered by element in the order of the structure's list, and are given only where an element's atoms differ by 0.05 e or more.", "A Bader charge is not an oxidation state: in a salt it's usually smaller, and in an alloy it also counts how the atoms share the space.", "Our own script averages the atoms' charges, and gives any maximum of the density on a bond between two like atoms of a non-metal or metalloid to those atoms.", "Electrons between the atoms, as in an electride, count as an atom's unless the density has a maximum there."], "values": {"mean_charges_e": {"Ti": 1.49, "Rh": -1.2, "In": 0.31}, "charges_of_unlike_sites_e": {"Rh1": -0.95, "Rh2": -1.33}, "mean_basin_volumes_Å3": {"Ti": 10.0, "Rh": 20.0, "In": 19.9}}, "structure": {"cell": {"a": 4.388, "c": 21.528}, "sites": [["Ti", "6c", 0, 0, 0.3792], ["Rh", "3a", 0, 0, 0], ["Rh", "6c", 0, 0, 0.2616], ["In", "6c", 0, 0, 0.1294]], "relaxed_in": "r²SCAN", "starting_structure": "a calculated one from the Alexandria database"}, "ground_state": {"method": "r²SCAN", "program": "our DFT code", "energy_above_hull_meV_per_atom": 0, "magnetic_order": "none"}, "run_times": {"this_property": ["Our DFT code, r²SCAN single point with Bader charges (7 atoms, 864 k-points): 23 s on 4 vCPUs (AMD EPYC)."]}}